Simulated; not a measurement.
{"formula": "LiGdBr4", "space_group": "I4_1/a", "property": "band gap", "method": {"name": "HSE06, without phonons or spin–orbit coupling", "program": "dft", "known_error": "In our tests on ten ionic halides to which it gave 4 to 6 eV, HSE06 was 1.1 to 2.6 eV narrower than the measured band gap."}, "notes": ["The least direct gap is taken within one spin.", "HSE06's band edges were sought on its k-mesh, at points where the ground state's bands lie at or near their edges, and where its own levels pointed to a narrower gap. So a place that symmetry doesn't fix is usually taken from those bands, and is only rough.", "HSE06 with spin–orbit coupling isn't set up here for magnets.", "Coordinates of k are in the reciprocal axes of the conventional cell.", "The remaining notes are on the crystal's structure and ground state.", "r²SCAN+rVV10 can choose the wrong magnetic order, or give one to a crystal that really has none."], "caution": "The crystal's structure or ground state is in some doubt; see the notes after the results.", "structure": {"origin_choice": 2, "cell": {"a": 6.822, "c": 13.945}, "sites": [["Li", "4a", 0, 0.25, 0.125], ["Gd", "4b", 0, 0.25, 0.625], ["Br", "16f", 0.1712, 0.0321, 0.7954]], "relaxed_in": "r²SCAN+rVV10", "starting_structure": "a guess, made by putting other elements into another crystal's structure, and relaxing or resizing it with learned potentials"}, "values": {"band_gap_eV": 4.62, "gap_type": "between opposite spins", "valence_top_at": "Γ", "conduction_bottom_at": "near k = (0, 0, 0.67)", "least_direct_gap_eV": 4.67, "least_direct_gap_at": "near k = (0.13, 0.14, 1)", "band_gap_with_spin_orbit_eV": null}, "ground_state": {"method": "r²SCAN+rVV10", "program": "dft", "energy_above_hull_meV_per_atom": 33, "band_gap_eV": 2.78, "magnetic_order": "ferromagnetic", "kind_of_order_is_decided_in_this_method": false}, "notes_on_the_results": {"notes": ["The valence top is in the minority spin, and the conduction bottom in the other.", "The remaining notes are on the crystal's structure and ground state.", "The magnetic order is undecided, since the lowest states are too close to rank with confidence."]}, "run_times": {"this_property": ["HSE06 single point with band energies (12 atoms, 3×3×3 k-mesh, bands at 6 k-points, spin-polarised): 44 s on 16 vCPUs (Intel Xeon)."]}}